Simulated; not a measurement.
{"formula": "C32H26F10N2O4", "space_group": "P-1", "property": "refractive index and optical absorption", "method": {"name": "r²SCAN+rVV10 by independent particles, moved to HSE06's gap, without excitons, local fields, phonons or spin–orbit coupling", "program": "dft", "known_error": "In our tests on three crystals of molecules or rare-gas atoms the refractive index was 6 to 9% too high, partly because their relaxed cells are denser than the measured ones."}, "notes": ["Local fields, which are strong in a molecule or a molecular ion, would lower the index most along its bonds, and can halve the birefringence, though they hardly changed a carbonate's.", "The onsets rest on HSE06's gap, which is too narrow in such crystals, and leave out excitons, which lower a real edge and so take back much of that error, or reverse it. In our two tests, that gap lay 0.3 and 0.4 eV above the measured edge of absorption.", "Coordinates of k are in the reciprocal axes of the conventional cell.", "The remaining notes are on the crystal's structure and ground state.", "In a crystal of molecules, the gap in r²SCAN+rVV10 was typically 35 to 45% narrower than by G₀W₀ in our tests."], "values": {"refractive_index_at_long_wavelengths": 1.68, "electronic_permittivity": 2.83, "refractive_index_at_589_nm": 1.72, "refractive_index_at_589_nm_by_polarisation": {"at 10° from a": 1.53, "at 40° from b": 1.77, "at 26° from c": 1.84}, "birefringence_at_long_wavelengths": 0.273, "birefringence_at_589_nm": 0.304, "abbe_number": 27, "onset_of_direct_absorption_at_1_per_μm_eV": 4.07, "onset_above_band_gap_eV": 0.01, "onset_of_direct_absorption_at_10_per_μm_eV": 5.54, "direct_absorption_at_589_nm_per_μm": 0, "efficiency_of_an_ideal_solar_cell_0.5_μm_thick_by_direct_absorption_percent": 0.0}, "structure": {"cell": {"a": 6.741, "b": 7.97, "c": 14.79, "alpha": 76.95, "beta": 80.34, "gamma": 67.39}, "sites": [["C", "2i", 0.0195, 0.0368, 0.04], ["C", "2i", 0.0973, 0.1052, 0.744], ["C", "2i", 0.1459, 0.9031, 0.7514], ["C", "2i", 0.169, 0.8272, 0.6724], ["C", "2i", 0.1745, 0.7842, 0.8376], ["C", "2i", 0.2174, 0.6389, 0.678], ["C", "2i", 0.2263, 0.5942, 0.846], ["C", "2i", 0.2445, 0.5256, 0.7653], ["C", "2i", 0.2457, 0.5568, 0.5928], ["C", "2i", 0.2717, 0.4663, 0.9375], ["C", "2i", 0.2777, 0.3613, 0.3419], ["C", "2i", 0.2909, 0.2026, 0.4068], ["C", "2i", 0.2983, 0.3573, 0.2476], ["C", "2i", 0.3287, 0.0401, 0.3764], ["C", "2i", 0.3385, 0.1947, 0.2154], ["C", "2i", 0.354, 0.0369, 0.282], ["H", "2i", 0.0668, 0.8244, 0.2272], ["H", "2i", 0.1141, 0.1704, 0.6715], ["H", "2i", 0.1667, 0.5247, 0.9959], ["H", "2i", 0.1501, 0.9177, 0.6049], ["H", "2i", 0.168, 0.4552, 0.6051], ["H", "2i", 0.2062, 0.1285, 0.7828], ["H", "2i", 0.1801, 0.6615, 0.5331], ["H", "2i", 0.3017, 0.8424, 0.9434], ["H", "2i", 0.2844, 0.3786, 0.7706], ["H", "2i", 0.256, 0.3356, 0.9363], ["H", "2i", 0.3061, 0.11, 0.1072], ["H", "2i", 0.4376, 0.4338, 0.9521], ["H", "2i", 0.4167, 0.4839, 0.5739], ["O", "2i", 0.2055, -0.0032, 0.0596], ["O", "2i", 0.3664, 0.1949, 0.1232], ["N", "2i", 0.1622, 0.8585, 0.9186], ["F", "2i", 0.2384, 0.5192, 0.3706], ["F", "2i", 0.2601, 0.2075, 0.498], ["F", "2i", 0.2773, 0.5128, 0.186], ["F", "2i", 0.3329, 0.8881, 0.4382], ["F", "2i", 0.3906, 0.8783, 0.2539]], "relaxed_in": "r²SCAN+rVV10", "starting_structure": "a measured one from the Crystallography Open Database"}, "ground_state": {"method": "r²SCAN+rVV10", "program": "dft", "energy_above_hull_meV_per_atom": 306, "magnetic_order": "none"}, "notes_on_the_results": {"notes": ["Every transition is moved up by 0.95 eV, which makes the least direct gap 4.07 eV, as in HSE06. That is also its band gap, to within 0.02 eV.", "The transition across r²SCAN+rVV10's least direct gap, at the zone-boundary point k = (0.5, 0.5, 0.5), is weak: its Kane energy 2|p|²/m is 0.07 eV, as a mean over polarisations. The first transition at that point whose mean Kane energy is 1 eV or more lies 1.53 eV higher.", "Some polarisation reaches 1 per μm at 4.07 eV, and each has done so by 4.84 eV. But they don't all reach it at once until 5.42 eV.", "Up to 11 eV, the mean ε₂, smoothed by 0.1 eV, has peaks of 0.22 at 4.6 eV, 8.4 at 6.0 eV, 0.67 at 8.6 eV and 0.90 at 9.2 eV.", "The remaining notes are on the crystal's structure and ground state.", "Its volume ends 7% smaller than in the measured structure from which it began. The calculation leaves out thermal and zero-point expansion."]}, "run_times": {"this_property": ["HSE06 single point with band energies (74 atoms, 12 k-points, bands at 6 k-points): 60 s on 32 vCPUs (Intel Xeon).", "r²SCAN+rVV10 single point with independent-particle optics (74 atoms, 24 k-points, 12-point k-mesh for the optics, 304 bands, k·p interpolation between the k-points): 75 s on 16 vCPUs (Intel Xeon).", "r²SCAN+rVV10 single point with independent-particle optics (74 atoms, 24 k-points, 1 k-point for the optics, 103 empty bands): 55 s on 16 vCPUs (Intel Xeon).", "Together these used 67 vCPU-minutes."]}}